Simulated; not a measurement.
{"step": "CH3NH* → CH2NH* + H*", "face": "Ir(111)", "about": "Part of a network of reactions for the thermal atomic layer deposition of Ir on itself. The slab was cut from the crystal at rev-vdW-DF2's lattice (a = 3.859 Å), and is 11.1 Å thick, with its lowest 67% of atoms held. In rev-vdW-DF2's tests of this slab with Cl, CO and an adatom, a finer k-mesh than the energies' moved an energy of adsorption by up to 0.02 eV (1.0%), a wider cell (where the site was the same) by 0.05 eV (2.3%), and more held layers by 0.06 eV (2.9%), where the percentages are of those energies' mean size.", "method": "Plane-wave PAW DFT in our DFT code. rev-vdW-DF2 made the structures and vibrations, from starts that learned potentials proposed, and r²SCAN+rVV10, optB88-vdW and RPBE are single points on those structures. optB88-vdW is close kin to rev-vdW-DF2, so their agreement shows little, and RPBE has no dispersion, so it binds large fragments too weakly. A star marks what is adsorbed. Each fragment is alone in its cell on a clean face, where a film that grows is crowded and rough. Energies are electronic, with no zero-point energy unless they say so. The slab is Ir96, with its lowest 64 atoms held, in a cell of 1.03 nm² by 27.5 Å, with a dipole correction. Its k-mesh is 2×2 shifted for structures and 3×3 shifted for energies, which are extrapolated from a Gaussian smearing of 0.2 eV. Each energy had a search for lower electronic states. rev-vdW-DF2's also tested for a magnet, and the other methods have spin only where it found one. Wavenumbers are with the slab held still, so by the reduced mass the stretch of a bond to one of its atoms is too low, by up to about half where that atom is much the lighter. Reactants and products are each at their lowest found, and apart, from runs that aren't among those timed here. Atoms count as bonded within 1.22 times the sum of their covalent radii plus 0.1 Å, and hollows of different stacking aren't told apart.", "search": "The learned potential PET-MAD began 18 scans and 40 guesses with the bonds half made, and refined the lowest, which it also tried at 24 other places. Another learned potential climbed from 32 copies of the lowest tops. DFT tried 2 of the lowest paths, and a lower one may exist. Moves between sites and conformers are taken to be faster than the step. One calculator jumped between all these structures, which is the likely cause of any warning on its trajectory's energy.", "known_errors": ["Against 15 barriers of small molecules on Ru, Rh, Ir and NiAl, derived from measurements (three are those of functionals that match molecular beams, one of them RPBE), the mean absolute error was 0.41 eV (46% of the mean size) in rev-vdW-DF2, 0.50 (55%) in r²SCAN+rVV10, 0.35 (39%) in optB88-vdW and 0.16 (18%) in RPBE. On average rev-vdW-DF2 put the 7 from the gas 0.56 eV (77%) too low, the 5 splittings on the surface 0.29 eV (31%) too low and the 3 recombinations 0.28 eV (22%) too high. In rev-vdW-DF2, 29 differences between them of over 0.2 eV (0.87 on average) were 58% off, and 86% had the right sign. So rev-vdW-DF2 missed our pass mark (0.2 eV and 25%, with differences under 50% off and 85% right in sign). RPBE met it. Trends between faces are barely tested. No measured case had a halogen, a precursor or a large ligand, or was on Mo or a silicide.", "A random 162 steps were searched again on PET-MAD alone, about three times as hard and from another seed. In rev-vdW-DF2 its top was over 0.1 eV lower (about 14% of a typical barrier) in 24, and that much higher in 11. Only 10 of the lower ones were converged saddles that lead to the products, and those were at most 0.5 eV lower.", "As a test of the program alone, VASP made r²SCAN+rVV10 single points on the same structures for 1099 steps of smaller fragments without spin. Its barriers differed from our DFT code's by a mean 0.004 eV (0.6% of their mean size), and by at most 0.03."], "outcome": "The top is a saddle that was converged on DFT's forces, with a negative curvature along its mode. DFT relaxations from its two sides gave the structures before and after it. Those could stop at 0.05 eV/Å, so either may be a shelf and no true minimum.", "top_above_the_reactants_eV": {"rev-vdW-DF2": 0.56, "r²SCAN+rVV10": 0.5, "optB88-vdW": 0.67, "RPBE": 0.71, "range": "0.21 eV, 34% of their mean size (0.17 eV without RPBE)"}, "reaction_energy_eV": {"rev-vdW-DF2": -0.31, "r²SCAN+rVV10": -0.39, "optB88-vdW": -0.24, "RPBE": -0.14, "range": "0.25 eV, 93% of their mean size (0.15 eV without RPBE)", "signs": "agree"}, "rates": {"about": "By transition-state theory, at kT/h over the highest in free energy of the top and the two sides, with no tunnelling, diffusion or count of equivalent paths. Where two fragments meet, a constant is per site, and is to be multiplied by both coverages. The adsorbate's atoms vibrate harmonically on a rigid slab, with imaginary modes and those under 50 cm⁻¹ raised to that, which understates the entropy of what is loosely bound.", "°C": [200, 300, 400], "forward": {"rev-vdW-DF2_zero_point_change_to_the_top_eV": -0.13, "rev-vdW-DF2_prefactor_over_the_top_at_300_°C_per_s": "3.2e+12", "log10_rate_constant_per_s": {"rev-vdW-DF2": [7.9, 8.8, 9.4], "r²SCAN+rVV10": [8.5, 9.3, 9.8], "optB88-vdW": [6.8, 7.8, 8.5], "RPBE": [6.3, 7.4, 8.2], "range": [2.2, 1.9, 1.6], "range_without_RPBE": [1.7, 1.5, 1.3]}}, "backward": {"rev-vdW-DF2_zero_point_change_to_the_top_eV": -0.02, "rev-vdW-DF2_prefactor_over_the_top_at_300_°C_per_s": "1.1e+13", "log10_rate_constant_per_s": {"rev-vdW-DF2": [3.9, 5.5, 6.7], "r²SCAN+rVV10": [3.6, 5.3, 6.5], "optB88-vdW": [3.5, 5.2, 6.4], "RPBE": [4.1, 5.7, 6.8], "range": [0.6, 0.5, 0.4], "range_without_RPBE": [0.4, 0.3, 0.3]}}}, "in_rev-vdW-DF2": {"apart": {"CH3NH*": "N to 2 Ir", "CH2NH*": "C to 1 Ir; N to 2 Ir", "H*": "H to 1 Ir"}, "along_the_path": {"before": {"eV_against_the_top_on_the_structures_mesh": -0.57, "parting_C1–H4_Å": 1.1, "bonded": "N to 2 Ir"}, "top": {"eV_against_the_top_on_the_structures_mesh": 0.0, "parting_C1–H4_Å": 1.44, "bonded": "C to 1 Ir; H to 1 Ir; N to 2 Ir"}, "after": {"eV_against_the_top_on_the_structures_mesh": -0.68, "parting_C1–H4_Å": 2.61, "bonded": "C to 1 Ir; H to 3 Ir; N to 2 Ir"}}, "at_the_top": {"bonds_to_the_slab_Å": {"C1–Ir(s)": [2.28], "H4–Ir(s)": [1.64], "N5–Ir(s)": [2.09, 2.11]}, "own_bonds_Å": {"C1–H2": 1.1, "C1–H3": 1.1, "C1–N5": 1.46, "N5–H6": 1.03}, "bader_charge_e": -0.15, "bader_charges_e": {"C1": 0.23, "H2": 0.06, "H3": 0.05, "H4": 0.06, "N5": -0.94, "H6": 0.39}, "work_function_eV": {"clean": 5.75, "with_it": 4.81}, "d_band_centre_of_the_bonded_atoms_when_clean_eV": -2.13, "largest_move_of_a_slab_atom_Å": 0.13, "wavenumbers_cm-1": "717i 189 243 259 367 481 651 742 855 1001 1144 1172 1251 1412 2028 2917 3015 3321", "structure_Å": "C1 0.00 0.00 2.22; H2 -0.26 0.97 2.65; H3 0.52 -0.64 2.95; H4 1.31 0.18 1.66; N5 -1.15 -0.70 1.66; H6 -1.78 -1.10 2.37; Ir(s) 0.80 0.38 0.11; Ir(s) -0.66 -2.01 0.08; Ir(s) -2.02 0.34 0.07"}}, "run_times": ["a search for a fragment's poses with the learned potential PET-MAD (102 atoms): 280 s on 16 vCPUs (AMD EPYC).", "a search for a step's saddles with the learned potential PET-MAD (102 atoms): 1,238 s on 16 vCPUs (AMD EPYC).", "rev-vdW-DF2 search for a saddle and its ends in our DFT code, with the learned potential PET-MAD choosing the steps (102 atoms): 1,130 s on 16 vCPUs (AMD EPYC).", "rev-vdW-DF2 relaxation of a slab in our DFT code (96 atoms): 58 s on 16 vCPUs (AMD EPYC).", "rev-vdW-DF2 single point on a slab in our DFT code, with a search for lower electronic states, 3 runs (96 to 102 atoms): 30 to 679 s each on 16 vCPUs (AMD EPYC).", "r²SCAN+rVV10 single point on a slab in our DFT code, with a search for lower electronic states, 2 runs (96 to 102 atoms): 206 to 317 s each on 16 vCPUs (AMD EPYC).", "optB88-vdW single point on a slab in our DFT code, with a search for lower electronic states, 2 runs (96 to 102 atoms): 52 to 100 s each on 16 vCPUs (AMD EPYC).", "RPBE single point on a slab in our DFT code, with a search for lower electronic states, 2 runs (96 to 102 atoms): 39 to 86 s each on 16 vCPUs (AMD EPYC).", "searches for saddles and their ends with a learned potential, and not DFT (102 atoms): 18 s on one shared H100.", "rev-vdW-DF2 force constants of an adsorbate by finite differences in our DFT code (102 atoms): 746 s on 16 vCPUs (AMD EPYC)."]}